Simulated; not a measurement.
{"material": "amorphous Zr₅₁Y₄₉", "nominal_atomic_percent": {"Y": 49.0, "Zr": 51.0}, "how_its_cells_were_made": "The learned potential PET-MAD-S 1.6 cooled 6 melts of about 100 atoms (starting temperature 1800 to 2000 K) at 14 to 16 K/ps, with its pressure corrected to DFT's, to 45% of their starting temperature, and then to 300 K in a few ps. VASP, in r²SCAN at one k-point, without spin, then relaxed each glass's atoms and volume at 0 K. So fast a quench leaves more disorder than a real glass has, and the composition may really crystallise or unmix.", "cells": 6, "density": {"method": "The volume that VASP's r²SCAN gave after the learned potential's quench.", "known_error": "Against 31 measured amorphous metals it was 3% high on average, and its root-mean-square error in a change was 9%.", "g_per_cm3": 5.36}, "resistivity": {"method": "Calculated by the Kubo–Greenwood formula, in r²SCAN without spin, by our plane-wave PAW DFT code, at 500 eV on a shifted 3×3×3 mesh. The formula's delta function is broadened to a half-width of 0.1 eV at 1/e of its height. The cells' conductivities are averaged over the axes and then over the cells. The structure is VASP's relaxed one, with no thermal motion, so the temperature enters only by the Fermi function. Spin–orbit coupling, localisation beyond the cell, and a real sample's impurities, voids and surfaces are left out.", "known_error": "It narrowly missed our bar on 93 measured amorphous metals with under 40% of Mn, Fe and Co. It was about 10% low on average, and the root-mean-square error of the logarithm was 26% (32% among films), against 53% for one constant. By a split made afterwards, the 71 that are based on transition metals give 21% against 28%, with 83% of clearly different pairs in the right order, where our bar is 85%. All ten that measure over 300 µΩ cm came out at 0.4 to 0.7 of that. Only one of the 93 held nitrogen, and none was a boride or phosphide of an early transition metal.", "numerical_tests": "In tests on other cells, a 4×4×4 mesh moved seven resistivities by −2 to +7%. In PBEsol, 200 atoms moved three glasses' by about 1%, and raised a better conductor's by 19%. Our own sum on VASP's matrix elements agreed within 3% in three cells, in r²SCAN and PBEsol.", "cautions": ["Some of these results are doubtful; see the notes after them."], "at_300_k_microohm_cm": 209.0, "its_standard_error_over_the_cells": 1.0, "by_cell_microohm_cm": {"1": 210.0, "2": 208.0, "3": 211.0, "4": 211.0, "5": 202.0, "6": 212.0}, "at_other_broadenings_microohm_cm": {"0.05 eV": 217.0, "0.2 eV": 198.0, "0.4 eV": 186.0}, "notes_on_the_results": {"cautions": ["In cell 2, Bragg reflections are stronger than in most of our glasses, and such partial order can lower the resistivity.", "In cells 1, 3, 4, 5 and 6, the program found no broadening at which the conductivity is level at 300 K.", "The ten checked alloys that were calculated at over 200 µΩ cm came out at 0.5 to 1.4 of their measured values, and mostly too low."]}}, "thermal_conductivity": {"method": "The electrons' part is from the same Kubo–Greenwood sums, in r²SCAN without spin, by our plane-wave PAW DFT code. The vibrations' part is by the harmonic theory of Allen and Feldman, in r²SCAN without spin, by our plane-wave PAW DFT code. That relaxed the atoms of cells 1 and 2 again, and found the force constants by perturbation theory, at 500 eV and Γ with the levels smeared by 0.2 eV. They were interpolated to 4×4×4 wavevectors, and the theory's delta function was given a standard deviation of 0.38 to 0.39 meV. The structure is frozen at every temperature. Anharmonicity and the long free paths of sound waves are left out.", "known_error": "It failed our check on 17 totals from laboratories, with a root-mean-square error of the logarithm of 44%, against 42% for a guess from one resistivity for all. Without one paper's three Fe–Sn films, whose values are indirect, those are 27 and 39%. By a split made afterwards, the seven non-magnetic ones, all bulk glasses of Zr or Pd, give 9 and 15%, but are too few to judge by. The electrons' part has the resistivity's error. In five non-magnetic glasses the vibrations' part was 0.4 to 0.8 of what the measured total leaves after the Wiedemann–Franz law. Only room temperature was compared.", "cautions": ["Some of these results are doubtful; see the notes after them."], "total_at_300_k_w_per_m_k": 4.06, "electrons_part_at_300_k_w_per_m_k": 3.56, "their_lorenz_number_v2_per_k2": 2.48e-08, "vibrations_part_at_300_k_w_per_m_k": 0.5, "total_by_temperature_w_per_m_k": {"100 K": 1.6, "150 K": 2.23, "200 K": 2.84, "250 K": 3.45, "300 K": 4.06, "400 K": 5.31, "500 K": 6.59, "600 K": 7.89}, "notes_on_the_results": {"cautions": ["In cell 2, some interpolated modes away from Γ are imaginary, and are left out."]}}, "thermopower": {"method": "The same Kubo–Greenwood sums, in r²SCAN without spin, by our plane-wave PAW DFT code.", "known_error": "It isn't converged in the mesh or the broadening, and halving or doubling that flipped its sign in about a third of 270 alloys. In three papers' nine glasses, eight of them based on Ca or Ga, its sign was right, and its root-mean-square error was 4 µV/K, against 6 for guessing zero. It didn't follow their changes with composition.", "at_300_k_microvolt_per_k": 2.7, "its_standard_error_over_the_cells": 1.0, "at_other_broadenings_microvolt_per_k": {"0.05 eV": 4.7, "0.2 eV": 1.2}}, "density_of_states": {"method": "Our sums over the same levels, in r²SCAN without spin, by our plane-wave PAW DFT code, each broadened by exp(−x²/s²) with s = 0.15 eV, and counting both spins.", "known_error": "It wasn't checked against measurements. A measured Sommerfeld coefficient is larger than the bare one, by the electrons' coupling to vibrations and spins.", "at_the_fermi_level_per_ev_and_atom": 1.2, "bare_sommerfeld_coefficient_mj_per_k2_and_mole_of_atoms": 2.8, "by_depth_below_the_fermi_level_per_ev_and_atom": {"0.5 eV": 1.41, "1 eV": 1.36, "1.5 eV": 1.04, "2 eV": 1.18, "2.5 eV": 0.6, "3 eV": 0.31, "3.5 eV": 0.2, "4 eV": 0.12, "4.5 eV": 0.1, "5 eV": 0.05, "5.5 eV": 0.0, "6 eV": 0.0, "6.5 eV": 0.0, "7 eV": 0.0, "7.5 eV": 0.0, "8 eV": 0.0}}, "thermodynamics": {"method": "Our harmonic sums over the modes of cells 1 and 2, in r²SCAN without spin, by our plane-wave PAW DFT code, at constant volume and with no part for electrons or spins.", "known_error": "They weren't checked against measurements. They leave out anharmonicity, expansion, the glass transition and the configurational entropy.", "heat_capacity_j_per_g_k": {"100 K": 0.218, "150 K": 0.247, "200 K": 0.26, "250 K": 0.266, "300 K": 0.269, "400 K": 0.272, "500 K": 0.274, "600 K": 0.275}, "vibrational_entropy_at_300_k_j_per_k_and_mole_of_atoms": 42.8, "zero_point_energy_mev_per_atom": 21.4}, "run_times": ["r²SCAN ground state and Kubo–Greenwood sums in our DFT code, 6 runs (98 to 102 atoms): 495 to 586 s each on 16 vCPUs (AMD EPYC).", "r²SCAN relaxation, perturbation theory and Allen–Feldman sums in our DFT code, 2 runs (98 to 102 atoms): 4,571 to 5,390 s each on 16 vCPUs (AMD EPYC)."]}